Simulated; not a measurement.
{"formula": "La2GdSbO7", "space_group": "Imma", "property": "altermagnetism and spin splitting", "method": {"name": "r²SCAN", "program": "dft", "known_error": "Its classing of a given order agreed with a second analysis for all 137 antiferromagnets in our tests, and r²SCAN overstated the largest splitting by 40% in the one metal that we set against photoemission (Yang et al., arXiv:2405.12575)."}, "notes": ["These values belong to the calculated collinear order, which may well not be the real one, and another order would have others.", "The remaining notes are on the crystal's structure and ground state.", "The gap in r²SCAN is typically 20 to 30% too narrow, by our tests.", "r²SCAN can choose the wrong magnetic order, or give one to a crystal that really has none."], "caution": "Some of these results are doubtful; see the notes after them.", "values": {"is_altermagnet": true, "largest_spin_moment_within_a_sphere_μB": 6.84, "wave_type": "d", "mean_splitting_in_the_top_1_eV_of_filled_states_eV": 0.024, "mean_splitting_in_the_bottom_1_eV_of_empty_states_eV": 0.038, "largest_splitting_in_those_filled_states_eV": 0.135, "is_clearly_below_other_sorts_of_order": false, "best_other_order_less_best_altermagnet_meV_per_magnetic_atom": 0.0}, "structure": {"cell": {"a": 7.663, "b": 7.784, "c": 10.943}, "sites": [["La", "4a", 0, 0, 0], ["La", "4c", 0.25, 0.25, 0.25], ["Gd", "4d", 0.25, 0.25, 0.75], ["Sb", "4b", 0, 0, 0.5], ["O", "4e", 0, 0.25, 0.13], ["O", "4e", 0, 0.25, 0.4477], ["O", "4e", 0, 0.25, 0.861], ["O", "16j", 0.1897, 0.0216, 0.6228]], "relaxed_in": "r²SCAN", "starting_structure": "a guess, made by putting other elements into another crystal's structure, and relaxing or resizing it with learned potentials"}, "ground_state": {"method": "r²SCAN", "program": "dft", "energy_above_hull_meV_per_atom": 4, "magnetic_order": "antiferromagnetic"}, "notes_on_the_results": {"notes": ["In the calculated order, spins are opposed in all of the Gd–Gd pairs at 3.83 Å. The real crystal's pattern can be another.", "It is an altermagnet, of d-wave type. No translation or inversion takes one spin's atoms to the other's, but a twofold rotation does. So the two spins' bands are split, with a sign that changes across two surfaces through Γ. Of the orders that were searched, the best that isn't an altermagnet lies within 0.5 meV per Gd of it, which is too close to rank. That compares the best order of each sort on the structure and k-points of the search's rougher runs, and so leaves out what each gains by relaxing. An order that alternates from cell to cell is no altermagnet. For each of the 4 distinct ways to double the cell, the one that is most like this order was also run, with no atom moved from this order's own relaxed structure. The lowest of those, which alternates across the (011) planes, lies within 0.5 meV per Gd of it, which is too close to rank. The energy that is given for the best other order counts the lowest of the doubled cells too.", "The splittings leave out spin–orbit coupling, and are between each band and the same band of the other spin at its k-point. A mean splitting is over a mesh of 251 k-points that is skewed to keep off the planes where symmetry allows no splitting. The largest splitting found in the top 1 eV of the filled states is 0.13 eV, between −0.53 and −0.39 eV from the valence top, at a point near k = (0.37, 0.08, 0.35). Bands are paired in order of energy, which understates a splitting where they cross. Here k is in the reciprocal axes of the conventional cell."]}, "run_times": {"this_property": ["r²SCAN single point with band energies (22 atoms, 5×5×5 k-mesh, bands at 125 k-points, spin-polarised): 1.7 min on 16 vCPUs (Intel Xeon).", "r²SCAN single point, 5 runs (spin-polarised): from 22 s (22 atoms, 4×4×4 k-mesh) to 73 s (44 atoms, 32 k-points) on 16 vCPUs (Intel Xeon), summing to 3.3 min.", "Together these used 79 vCPU-minutes."]}}